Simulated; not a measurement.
{"formula": "ZnPtRh2O6", "space_group": "Cmmm", "property": "Bader charges", "method": {"name": "r²SCAN, with Bader's analysis of the density", "program": "our DFT code", "known_error": "In our tests on over 100 crystals, our DFT code's and VASP's mean charges of an element differed by 0.01 e in the median, and by about 0.3 e at most, in perchlorates, where our DFT code's match a calculation with all the electrons."}, "notes": ["Sites are numbered by element in the order of the structure's list, and are given only where an element's atoms differ by 0.05 e or more.", "A Bader charge is not an oxidation state: in a salt it's usually smaller, and in an alloy it also counts how the atoms share the space.", "Our own script averages the atoms' charges, and gives any maximum of the density on a bond between two like atoms of a non-metal or metalloid to those atoms.", "Electrons between the atoms, as in an electride, count as an atom's unless the density has a maximum there.", "The values leave out spin–orbit coupling.", "The remaining notes are on the crystal's structure and ground state.", "Without a U, r²SCAN can turn an insulating oxide or halide with moments into a metal.", "The magnetic orders were compared without spin–orbit coupling, which is strong on Rh, and can change which is lowest.", "r²SCAN can give a metal moments that are too large, or that the real one lacks, and can choose the wrong order."], "caution": "The crystal's structure or ground state is in some doubt; see the notes after the results.", "structure": {"cell": {"a": 7.153, "b": 9.978, "c": 3.093}, "sites": [["Zn", "2a", 0, 0, 0], ["Pt", "2b", 0.5, 0, 0], ["Rh", "4f", 0.25, 0.25, 0.5], ["O", "4j", 0, 0.1482, 0.5], ["O", "8p", 0.1954, 0.3668, 0]], "relaxed_in": "r²SCAN", "starting_structure": "a calculated one, made by putting other elements into a structure from the Materials Project or the Crystallography Open Database and relaxing it with the learned potential PET-OMat"}, "values": {"mean_charges_e": {"Zn": 1.36, "Pt": 1.21, "Rh": 1.56, "O": -0.95}, "charges_of_unlike_sites_e": {"O1": -1.01, "O2": -0.92}, "mean_basin_volumes_Å3": {"Zn": 10.0, "Pt": 15.8, "Rh": 11.4, "O": 10.3}}, "ground_state": {"method": "r²SCAN", "program": "our DFT code", "energy_above_hull_meV_per_atom": 47, "magnetic_order": "ferromagnetic", "kind_of_order_is_decided_in_this_method": false}, "notes_on_the_results": {"notes": ["The remaining notes are on the crystal's structure and ground state.", "The magnetic order is undecided, since the lowest states are too close to rank with confidence."]}, "run_times": {"this_property": ["Our DFT code, r²SCAN single point with Bader charges (10 atoms, 768 k-points, spin-polarised): 28 s on 16 vCPUs (AMD EPYC)."]}}